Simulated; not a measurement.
{"formula": "Tl2AgFeF6", "space_group": "R-3", "property": "relaxed structure and formation energy", "method": {"name": "r²SCAN+U (U = 2.5 eV on Fe)", "program": "our DFT code", "known_error": "On oxides and halides with a U in our tests, it missed measured formation enthalpies by 0.03 eV per atom and volumes by 1% on average. Its competing phases and elements may have used any of our builds. Put on one zero, their energies agreed within 0.13 meV per atom in nine of ten, but about one magnetic run in fifty ended in another state."}, "notes": ["The values with spin–orbit coupling rest on a further run, with no atom moved and the spins started along c. All the others leave it out. In our tests on six compounds, our DFT code and VASP differed by 0.01 eV per atom on average in the coupling's effect on the formation energy.", "The hull is built from a list of measured and predicted phases of these elements, in the same method. Most of those were relaxed by a learned potential and then loosely by DFT, which in a few left the potential's cell as it was.", "The energies of the metals with a U, and of O₂, F₂ and Cl₂, each have a shift that is fitted to measured formation enthalpies.", "In our tests on fluorides of Cr and Co, the method favoured the metal's higher valence by about 0.2 eV per metal atom, which bears on the energy above the hull.", "The formation energy is relative to hcp Tl, fcc Ag, Fe's fitted energy and F₂'s fitted energy.", "Our list of phases has no other structure of this formula, so none was compared.", "Its gap is called direct or indirect in the zone of the magnetic cell, which is twice as large as the crystal's primitive cell and folds its bands.", "In our tests on five chlorides and bromides, the gap in r²SCAN with a U was up to 1.5 eV too narrow. We have tested no fluoride, whose gap may be several eV too narrow.", "r²SCAN+U can choose the wrong magnetic order, or give one to a crystal that really has none."], "structure": {"cell": {"a": 6.222, "c": 14.439}, "sites": [["Tl", "6c", 0, 0, 0.2494], ["Ag", "3a", 0, 0, 0], ["Fe", "3b", 0, 0, 0.5], ["F", "18f", 0.0442, 0.4778, 0.245]], "relaxed_in": "r²SCAN+U (U = 2.5 eV on Fe)", "before_relaxation": {"source": "a calculated one from the Open Quantum Materials Database", "space_group": "R-3", "cell": {"a": 5.97, "c": 14.735}, "sites": [["Tl", "6c", 0, 0, 0.2504], ["Ag", "3a", 0, 0, 0], ["Fe", "3b", 0, 0, 0.5], ["F", "18f", 0.0283, 0.4947, 0.2418]]}}, "values": {"formation_energy_eV_per_atom": -2.12, "energy_above_hull_meV_per_atom": 0, "band_gap_eV": 2.22, "gap_is_direct": true, "least_direct_gap_eV": 2.22, "density_g_per_cm3": 7.06, "volume_Å3_per_atom": 16.14, "magnetic_order": "antiferromagnetic", "kind_of_order_is_decided_in_this_method": true, "net_moment_μB_per_formula_unit": 0.0, "formation_energy_with_spin_orbit_eV_per_atom": -2.078, "band_gap_with_spin_orbit_eV": 2.16, "dimensions_of_bonding": 3, "is_polar": false, "nearest_neighbours_Å": {"Fe–F": 1.94, "Ag–F": 2.42, "Tl–F": 2.85}, "neighbours": {"Tl": "12 F at 2.85 to 3.40 Å [distorted TlF₁₂ cuboctahedron]", "Ag": "6 F at 2.42 Å [AgF₆ octahedron, angles 85 to 95°]", "Fe": "6 F at 1.94 Å [FeF₆ octahedron]", "F": "1 Fe at 1.94 Å, 1 Ag at 2.42 Å (Fe–F–Ag 165°) and 4 Tl at 2.85 to 3.40 Å"}, "shortest_distances_of_other_pairs_Å": {"Tl–Ag": 3.6, "Tl–Fe": 3.62}, "lowest_mixture_of_other_formulas": [{"formula": "TlFeF4", "space_group": "C2/c", "share_of_atoms": 0.525, "formation_energy_eV_per_atom": -2.45, "structure_is_by_analogy": true}, {"formula": "Tl3F5", "space_group": "Pnma", "share_of_atoms": 0.2, "formation_energy_eV_per_atom": -2.02, "structure_is_from": "Alexandria"}, {"formula": "Ag2F", "space_group": "P-3m1", "share_of_atoms": 0.15, "formation_energy_eV_per_atom": -0.854, "structure_is_from": "the Materials Project"}, {"formula": "Tl3FeF6", "space_group": "R-3", "share_of_atoms": 0.125, "formation_energy_eV_per_atom": -2.249, "structure_is_from": "our own calculations"}], "energy_above_that_mixture_meV_per_atom": -20}, "notes_on_the_results": {"notes": ["DFT reaches this structure both by itself and after a learned potential has taken the relaxation's first steps. No distortion of lower symmetry was looked for, except any that an order of spins or orbitals brings, so the crystal may be unstable against one.", "Through its 12 F, Tl shares faces with 6 Tl, 4 Ag and 4 Fe, and corners with 12 Tl. Through its 6 F, Ag shares faces with 8 Tl, and corners with 6 Fe. Through its 6 F, Fe shares faces with 8 Tl, and corners with 6 Ag.", "Occupations of the d shells' natural orbitals, out of 1 for each spin, with U = 2.5 eV on Fe: Fe, majority 1.00 × 3, 0.99 × 2 and minority 0.21 × 2, 0.08 × 3."]}, "run_times": {"relaxation_and_ground_state": ["The learned potential PET-OMat, first guess at the structure, which DFT may not use (10 atoms): 8 s on 4 vCPUs (Intel Xeon).", "Our DFT code, r²SCAN+U single point, 6 runs (spin-polarised): from 9 s (10 atoms, 4×4×4 k-mesh) to 18 s (20 atoms, 25 k-points, light settings) on 4 vCPUs (Intel Xeon), summing to 84 s.", "Our DFT code, r²SCAN+U single point, 2 runs (20 atoms, 32 k-points, spin-polarised, light settings): 7 to 8 s each on 16 vCPUs (Intel Xeon).", "Our DFT code, r²SCAN+U relaxation, 3 runs (spin-polarised): from 9 s (10 atoms, 6×6×6 k-mesh, 2 steps) to 26 s (20 atoms, 108 k-points, 4 steps) on 16 vCPUs (Intel Xeon), summing to 47 s.", "Our DFT code, r²SCAN+U relaxation (10 atoms, 50 k-points, spin-polarised, 5 steps): 24 s on 4 vCPUs (Intel Xeon).", "Our DFT code, r²SCAN+U single point (10 atoms, 50 k-points, light settings): 11 s on 4 vCPUs (Intel Xeon).", "Our DFT code, r²SCAN+U single point with band energies, 3 runs (20 atoms, spin-polarised): from 7 s (24 k-points, bands at 13 k-points) to 47 s (108 k-points, bands at 135 k-points) on 16 vCPUs (Intel Xeon), summing to 82 s.", "Our DFT code, r²SCAN+U+SOC single point with band energies (20 atoms, 24 k-points, bands at 13 k-points): 41 s on 16 vCPUs (Intel Xeon).", "Together these used 58 vCPU-minutes."]}}